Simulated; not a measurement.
{"material": "amorphous Nb₀.₆P₀.₄O₂.₅ on 4H-SiC", "family": "amorphous insulators on GaN and silicon carbide", "design": {"channel": "4H-SiC", "host": "Nb", "guest": "P", "share": 0.4, "nitrogen": 0}, "what": "one periodic stack of amorphous Nb₀.₆P₀.₄O₂.₅ and 4H-SiC(0001), with two interfaces", "formula": "Nb17C120H24O82P11Si120", "method": "Quenched from the melt with the learned potential PET-MAD, and partly relaxed in r²SCAN with the channel's inner planes held. The barriers use this stack's line-up, HSE06 edges for the channel, and dielectric-dependent PBE0 edges for the vibrating glass. The channel is two mirrored halves, whose backs are capped with hydrogen and face each other across a gap.", "check_against_measurements": {"summary": "Barriers for holes were compared with 18 photoemission values from three groups, mostly of simple oxides on GaN. A change of insulator within one group's values was 0.63 eV off, against 1.03 eV for predicting no change, but among the metal oxides alone it was hardly better than predicting no change. Barriers for electrons failed the same check (1.6 eV off, no better than no change), and oxynitrides, the interface's own dipole and the other properties are unchecked.", "properties": {"barrier for holes": {"bar": "missed, with an error in a change of 0.63 eV, where 0.5 was allowed and predicting no change gives 1.03", "least_change_taken_as_resolved": "0.65 eV"}}, "failed": {"barrier for electrons": "an error in a change of 1.63 eV, against a bar of 0.50 and 1.60 for predicting no change"}}, "known_limit": "Against 12 measured cases on GaN and SiC, ten of this method's conduction edges were within about 0.8 eV, as often high as low. MgO's was about 3 eV too low, and that of an oxide of Al and Ti 1.5 eV too high. So a change in the barrier for electrons between insulators was no better than predicting none.", "caveats": ["By our own rule, a cell is partly crystallised if its cations' strongest Bragg peak is over half a perfect crystal's. Glassy ones have 0.15 to 0.4 of it, and some lie between.", "The hybrid's gaps of these glasses can miss those of real films by about 2 eV either way. Silica's is 9.9 eV against a measured 8.9 (Afanas'ev and Stesmans, 2000), and MgO's barriers on GaN are 2.3 eV for holes and 0.1 for electrons, against a measured 1.2 and 2.8 (Supardan and colleagues, 2019)."], "quench_ps": 13.8, "partly_crystallised": false, "strongest_bragg_peak_of_the_cations": 0.276, "barriers_ev": {"electrons": 1.095, "holes": 1.525}, "r2scan_gap_at_one_k_point_ev": 2.179, "largest_force_left_ev_angstrom": 0.284, "structure_from_learned_potential": {"lattice_angstrom": [[9.228, 5.328, 0.0], [-9.228, 5.328, 0.0], [0.0, 0.0, 52.136]], "sites_fractional": [["Si", 0.9956, 0.4969, 0.5233], ["Si", 0.1742, 0.8406, 0.5258], ["Si", 0.0004, 0.0007, 0.5244], ["Si", 0.1636, 0.3292, 0.5247], ["Si", 0.3242, 0.6591, 0.5269], ["Si", 0.3312, 0.1679, 0.5234], ["Si", 0.4901, 0.4918, 0.5276], ["Si", 0.6659, 0.833, 0.5264], ["Si", 0.4988, 0.0028, 0.5248], ["Si", 0.6703, 0.3415, 0.5265], ["Si", 0.8365, 0.6657, 0.5258], ["Si", 0.8336, 0.1686, 0.5243], ["C", 0.1654, 0.6685, 0.5143], ["C", 0.3349, 0.0022, 0.5124], ["C", 0.1641, 0.1649, 0.512], ["C", 0.3301, 0.4995, 0.5138], ["C", 0.4958, 0.8301, 0.5156], ["C", 0.501, 0.3343, 0.5137], ["C", 0.664, 0.6638, 0.516], ["C", 0.831, 0.9989, 0.5133], ["C", 0.6666, 0.1699, 0.5144], ["C", 0.8326, 0.5014, 0.5121], ["C", 0.0033, 0.8346, 0.5143], ["C", 0.9992, 0.3321, 0.5126], ["Si", 0.1668, 0.6673, 0.4774], ["Si", 0.3334, 0.0003, 0.4767], ["Si", 0.166, 0.1664, 0.4766], ["Si", 0.333, 0.5002, 0.4776], ["Si", 0.499, 0.832, 0.4779], ["Si", 0.5007, 0.3341, 0.4775], ["Si", 0.6657, 0.6657, 0.4783], ["Si", 0.8328, 0.9997, 0.4771], ["Si", 0.6665, 0.1677, 0.4775], ["Si", 0.8326, 0.5001, 0.4767], ["Si", 0.0009, 0.8334, 0.4775], ["Si", 0.9998, 0.3327, 0.4768], ["C", 0.1667, 0.5, 0.4654], ["C", 0.3333, 0.8333, 0.4654], ["C", 0.1667, 1.0, 0.4654], ["C", 0.3333, 0.3333, 0.4654], ["C", 0.5, 0.6667, 0.4654], ["C", 0.5, 0.1667, 0.4654], ["C", 0.6667, 0.5, 0.4654], ["C", 0.8333, 0.8333, 0.4654], ["C", 0.6667, 1.0, 0.4654], ["C", 0.8333, 0.3333, 0.4654], ["C", 0.0, 0.6667, 0.4654], ["C", 0.0, 0.1667, 0.4654], ["Si", 0.1667, 0.5, 0.429], ["Si", 0.3333, 0.8333, 0.429], ["Si", 0.1667, 1.0, 0.429], ["Si", 0.3333, 0.3333, 0.429], ["Si", 0.5, 0.6667, 0.429], ["Si", 0.5, 0.1667, 0.429], ["Si", 0.6667, 0.5, 0.429], ["Si", 0.8333, 0.8333, 0.429], ["Si", 0.6667, 1.0, 0.429], ["Si", 0.8333, 0.3333, 0.429], ["Si", 0.0, 0.6667, 0.429], ["Si", 0.0, 0.1667, 0.429], ["C", 0.1667, 0.6667, 0.4169], ["C", 0.3333, 0.0, 0.4169], ["C", 0.1667, 0.1667, 0.4169], ["C", 0.3333, 0.5, 0.4169], ["C", 0.5, 0.8333, 0.4169], ["C", 0.5, 0.3333, 0.4169], ["C", 0.6667, 0.6667, 0.4169], ["C", 0.8333, 0.0, 0.4169], ["C", 0.6667, 0.1667, 0.4169], ["C", 0.8333, 0.5, 0.4169], ["C", 0.0, 0.8333, 0.4169], ["C", 0.0, 0.3333, 0.4169], ["Si", 0.1667, 0.6667, 0.3807], ["Si", 0.3333, 0.0, 0.3807], ["Si", 0.1667, 0.1667, 0.3807], ["Si", 0.3333, 0.5, 0.3807], ["Si", 0.5, 0.8333, 0.3807], ["Si", 0.5, 0.3333, 0.3807], ["Si", 0.6667, 0.6667, 0.3807], ["Si", 0.8333, 0.0, 0.3807], ["Si", 0.6667, 0.1667, 0.3807], ["Si", 0.8333, 0.5, 0.3807], ["Si", 0.0, 0.8333, 0.3807], ["Si", 0.0, 0.3333, 0.3807], ["C", 1.0, 0.5, 0.3688], ["C", 0.1667, 0.8333, 0.3688], ["C", 0.0, 0.0, 0.3688], ["C", 0.1667, 0.3333, 0.3688], ["C", 0.3333, 0.6667, 0.3688], ["C", 0.3333, 0.1667, 0.3688], ["C", 0.5, 0.5, 0.3688], ["C", 0.6667, 0.8333, 0.3688], ["C", 0.5, 1.0, 0.3688], ["C", 0.6667, 0.3333, 0.3688], ["C", 0.8333, 0.6667, 0.3688], ["C", 0.8333, 0.1667, 0.3688], ["Si", 1.0, 0.5, 0.3325], ["Si", 0.1667, 0.8333, 0.3325], ["Si", 0.0, 0.0, 0.3325], ["Si", 0.1667, 0.3333, 0.3325], ["Si", 0.3333, 0.6667, 0.3325], ["Si", 0.3333, 0.1667, 0.3325], ["Si", 0.5, 0.5, 0.3325], ["Si", 0.6667, 0.8333, 0.3325], ["Si", 0.5, 1.0, 0.3325], ["Si", 0.6667, 0.3333, 0.3325], ["Si", 0.8333, 0.6667, 0.3325], ["Si", 0.8333, 0.1667, 0.3325], ["C", 0.1667, 0.6667, 0.3204], ["C", 0.3333, 0.0, 0.3204], ["C", 0.1667, 0.1667, 0.3204], ["C", 0.3333, 0.5, 0.3204], ["C", 0.5, 0.8333, 0.3204], ["C", 0.5, 0.3333, 0.3204], ["C", 0.6667, 0.6667, 0.3204], ["C", 0.8333, 0.0, 0.3204], ["C", 0.6667, 0.1667, 0.3204], ["C", 0.8333, 0.5, 0.3204], ["C", 0.0, 0.8333, 0.3204], ["C", 0.0, 0.3333, 0.3204], ["H", 0.1667, 0.6667, 0.2998], ["H", 0.3333, 0.0, 0.2998], ["H", 0.1667, 0.1667, 0.2998], ["H", 0.3333, 0.5, 0.2998], ["H", 0.5, 0.8333, 0.2998], ["H", 0.5, 0.3333, 0.2998], ["H", 0.6667, 0.6667, 0.2998], ["H", 0.8333, 0.0, 0.2998], ["H", 0.6667, 0.1667, 0.2998], ["H", 0.8333, 0.5, 0.2998], ["H", 0.0, 0.8333, 0.2998], ["H", 0.0, 0.3333, 0.2998], ["Si", 0.0037, 0.5026, 0.9996], ["Si", 0.1641, 0.838, 0.9986], ["Si", 0.9986, 0.0005, 0.9996], ["Si", 0.1651, 0.3385, 0.9996], ["Si", 0.342, 0.6727, 0.0003], ["Si", 0.3361, 0.1701, 0.9998], ["Si", 0.5029, 0.5065, 0.0007], ["Si", 0.6686, 0.8355, 0.0018], ["Si", 0.4988, 0.0023, 0.0008], ["Si", 0.666, 0.3386, 0.9994], ["Si", 0.8387, 0.6739, 0.9989], ["Si", 0.8315, 0.1689, 0.0018], ["C", 0.1712, 0.6711, 0.0103], ["C", 0.3322, 0.0018, 0.012], ["C", 0.1675, 0.1712, 0.0105], ["C", 0.3337, 0.5025, 0.012], ["C", 0.5027, 0.8381, 0.0128], ["C", 0.5006, 0.3387, 0.0119], ["C", 0.67, 0.6693, 0.0126], ["C", 0.8335, 0.0029, 0.0123], ["C", 0.6655, 0.1705, 0.0122], ["C", 0.8364, 0.5037, 0.0106], ["C", 0.001, 0.8368, 0.0128], ["C", 0.9998, 0.3357, 0.0124], ["Si", 0.1675, 0.6678, 0.0477], ["Si", 0.3325, 0.0, 0.0482], ["Si", 0.167, 0.1674, 0.0477], ["Si", 0.3331, 0.5, 0.0484], ["Si", 0.5001, 0.8341, 0.0488], ["Si", 0.5001, 0.3344, 0.0482], ["Si", 0.6677, 0.6669, 0.0485], ["Si", 0.8334, 0.0001, 0.0486], ["Si", 0.6662, 0.1675, 0.0485], ["Si", 0.834, 0.5008, 0.0477], ["Si", 0.0002, 0.8339, 0.0483], ["Si", 0.0001, 0.3339, 0.0486], ["C", 0.1667, 0.5, 0.0603], ["C", 0.3333, 0.8333, 0.0603], ["C", 0.1667, 1.0, 0.0603], ["C", 0.3333, 0.3333, 0.0603], ["C", 0.5, 0.6667, 0.0603], ["C", 0.5, 0.1667, 0.0603], ["C", 0.6667, 0.5, 0.0603], ["C", 0.8333, 0.8333, 0.0603], ["C", 0.6667, 1.0, 0.0603], ["C", 0.8333, 0.3333, 0.0603], ["C", 0.0, 0.6667, 0.0603], ["C", 0.0, 0.1667, 0.0603], ["Si", 0.1667, 0.5, 0.0966], ["Si", 0.3333, 0.8333, 0.0966], ["Si", 0.1667, 1.0, 0.0966], ["Si", 0.3333, 0.3333, 0.0966], ["Si", 0.5, 0.6667, 0.0966], ["Si", 0.5, 0.1667, 0.0966], ["Si", 0.6667, 0.5, 0.0966], ["Si", 0.8333, 0.8333, 0.0966], ["Si", 0.6667, 1.0, 0.0966], ["Si", 0.8333, 0.3333, 0.0966], ["Si", 0.0, 0.6667, 0.0966], ["Si", 0.0, 0.1667, 0.0966], ["C", 0.1667, 0.6667, 0.1087], ["C", 0.3333, 0.0, 0.1087], ["C", 0.1667, 0.1667, 0.1087], ["C", 0.3333, 0.5, 0.1087], ["C", 0.5, 0.8333, 0.1087], ["C", 0.5, 0.3333, 0.1087], ["C", 0.6667, 0.6667, 0.1087], ["C", 0.8333, 0.0, 0.1087], ["C", 0.6667, 0.1667, 0.1087], ["C", 0.8333, 0.5, 0.1087], ["C", 0.0, 0.8333, 0.1087], ["C", 0.0, 0.3333, 0.1087], ["Si", 0.1667, 0.6667, 0.1449], ["Si", 0.3333, 0.0, 0.1449], ["Si", 0.1667, 0.1667, 0.1449], ["Si", 0.3333, 0.5, 0.1449], ["Si", 0.5, 0.8333, 0.1449], ["Si", 0.5, 0.3333, 0.1449], ["Si", 0.6667, 0.6667, 0.1449], ["Si", 0.8333, 0.0, 0.1449], ["Si", 0.6667, 0.1667, 0.1449], ["Si", 0.8333, 0.5, 0.1449], ["Si", 0.0, 0.8333, 0.1449], ["Si", 0.0, 0.3333, 0.1449], ["C", 1.0, 0.5, 0.1569], ["C", 0.1667, 0.8333, 0.1569], ["C", 0.0, 0.0, 0.1569], ["C", 0.1667, 0.3333, 0.1569], ["C", 0.3333, 0.6667, 0.1569], ["C", 0.3333, 0.1667, 0.1569], ["C", 0.5, 0.5, 0.1569], ["C", 0.6667, 0.8333, 0.1569], ["C", 0.5, 1.0, 0.1569], ["C", 0.6667, 0.3333, 0.1569], ["C", 0.8333, 0.6667, 0.1569], ["C", 0.8333, 0.1667, 0.1569], ["Si", 1.0, 0.5, 0.1932], ["Si", 0.1667, 0.8333, 0.1932], ["Si", 0.0, 0.0, 0.1932], ["Si", 0.1667, 0.3333, 0.1932], ["Si", 0.3333, 0.6667, 0.1932], ["Si", 0.3333, 0.1667, 0.1932], ["Si", 0.5, 0.5, 0.1932], ["Si", 0.6667, 0.8333, 0.1932], ["Si", 0.5, 1.0, 0.1932], ["Si", 0.6667, 0.3333, 0.1932], ["Si", 0.8333, 0.6667, 0.1932], ["Si", 0.8333, 0.1667, 0.1932], ["C", 0.1667, 0.6667, 0.2053], ["C", 0.3333, 0.0, 0.2053], ["C", 0.1667, 0.1667, 0.2053], ["C", 0.3333, 0.5, 0.2053], ["C", 0.5, 0.8333, 0.2053], ["C", 0.5, 0.3333, 0.2053], ["C", 0.6667, 0.6667, 0.2053], ["C", 0.8333, 0.0, 0.2053], ["C", 0.6667, 0.1667, 0.2053], ["C", 0.8333, 0.5, 0.2053], ["C", 0.0, 0.8333, 0.2053], ["C", 0.0, 0.3333, 0.2053], ["H", 0.1667, 0.6667, 0.2258], ["H", 0.3333, 0.0, 0.2258], ["H", 0.1667, 0.1667, 0.2258], ["H", 0.3333, 0.5, 0.2258], ["H", 0.5, 0.8333, 0.2258], ["H", 0.5, 0.3333, 0.2258], ["H", 0.6667, 0.6667, 0.2258], ["H", 0.8333, 0.0, 0.2258], ["H", 0.6667, 0.1667, 0.2258], ["H", 0.8333, 0.5, 0.2258], ["H", 0.0, 0.8333, 0.2258], ["H", 0.0, 0.3333, 0.2258], ["O", 0.9842, 0.99, 0.969], ["O", 0.8854, 0.6343, 0.7287], ["O", 0.6978, 0.3745, 0.5574], ["O", 0.2139, 0.8688, 0.5577], ["P", 0.5192, 0.6792, 0.9572], ["O", 0.4507, 0.457, 0.5578], ["O", 0.0542, 0.128, 0.6416], ["O", 0.7141, 0.8008, 0.8784], ["P", 0.8224, 0.1824, 0.9411], ["P", 0.2512, 0.6608, 0.5867], ["P", 0.6822, 0.1747, 0.8673], ["O", 0.336, 0.1373, 0.871], ["O", 0.4952, 0.5096, 0.8123], ["Nb", 0.6719, 0.5022, 0.7432], ["Nb", 0.4504, 0.3473, 0.6419], ["O", 0.7912, 0.2763, 0.8474], ["O", 0.7807, 0.8866, 0.6524], ["O", 0.3372, 0.4471, 0.6411], ["O", 0.9429, 0.7118, 0.8552], ["O", 0.8355, 0.8312, 0.9217], ["O", 0.8437, 0.4767, 0.6462], ["O", 0.651, 0.8156, 0.9701], ["O", 0.6972, 0.1997, 0.933], ["O", 0.8595, 0.6338, 0.607], ["Nb", 0.4767, 0.2186, 0.7043], ["O", 0.4953, 0.0048, 0.969], ["O", 0.6743, 0.4525, 0.7785], ["O", 0.5942, 0.2868, 0.635], ["O", 0.9797, 0.4803, 0.5541], ["O", 0.83, 0.1678, 0.9703], ["O", 0.0358, 0.779, 0.9133], ["O", 0.3581, 0.8268, 0.5905], ["Nb", 0.2113, 0.9864, 0.8988], ["O", 0.1768, 0.3421, 0.6023], ["O", 0.1538, 0.357, 0.9678], ["O", 0.0423, 0.8904, 0.6338], ["O", 0.8349, 0.1631, 0.5564], ["O", 0.1459, 0.0301, 0.9298], ["O", 0.7035, 0.451, 0.7032], ["Nb", 0.8407, 0.6658, 0.6419], ["O", 0.2863, 0.1421, 0.6396], ["Nb", 0.8608, 0.0739, 0.6488], ["Nb", 0.2961, 0.2879, 0.5791], ["O", 0.5068, 0.8895, 0.9102], ["O", 0.3171, 0.1662, 0.5542], ["O", 0.9694, 0.3163, 0.9331], ["O", 0.3185, 0.0576, 0.7054], ["O", 0.607, 0.6175, 0.7411], ["O", 0.4099, 0.1136, 0.9186], ["O", 0.294, 0.6346, 0.5592], ["O", 0.8523, 0.6911, 0.968], ["O", 0.8426, 0.2472, 0.733], ["O", 0.0182, 0.4938, 0.9678], ["Nb", 0.1422, 0.7419, 0.8534], ["O", 0.3594, 0.171, 0.9688], ["O", 0.8873, 0.1528, 0.6826], ["O", 0.0981, 0.6209, 0.5914], ["Nb", 0.9972, 0.8511, 0.9448], ["O", 0.2703, 0.9523, 0.8362], ["Nb", 0.8663, 0.5148, 0.5782], ["P", 0.755, 0.3309, 0.632], ["O", 0.7982, 0.3563, 0.6033], ["O", 0.6254, 0.1711, 0.6953], ["O", 0.9896, 0.9977, 0.5562], ["O", 0.5434, 0.6912, 0.9292], ["O", 0.0981, 0.445, 0.6386], ["O", 0.6475, 0.3316, 0.9684], ["P", 0.2153, 0.4496, 0.6248], ["O", 0.019, 0.5392, 0.8701], ["O", 0.5088, 0.5374, 0.9687], ["O", 0.8168, 0.054, 0.9281], ["O", 0.4366, 0.3559, 0.6038], ["O", 0.6792, 0.2896, 0.8851], ["P", 0.1318, 0.0518, 0.6279], ["O", 0.7749, 0.5663, 0.8917], ["O", 0.255, 0.8504, 0.8836], ["O", 0.8968, 0.6779, 0.6794], ["Nb", 0.504, 0.1574, 0.9486], ["O", 0.681, 0.855, 0.5585], ["P", 0.1005, 0.4406, 0.9494], ["O", 0.6474, 0.5642, 0.643], ["Nb", 0.6689, 0.8985, 0.9058], ["O", 0.4867, 0.0068, 0.5565], ["O", 0.7185, 0.0673, 0.8793], ["O", 0.7258, 0.485, 0.8357], ["Nb", 0.8441, 0.0158, 0.5741], ["O", 0.0485, 0.9605, 0.8799], ["Nb", 0.871, 0.7733, 0.8878], ["O", 0.948, 0.4865, 0.6967], ["O", 0.161, 0.3121, 0.5554], ["O", 0.5244, 0.0785, 0.8545], ["Nb", 0.8274, 0.4763, 0.8655], ["O", 0.312, 0.6026, 0.6078], ["O", 0.8583, 0.6597, 0.5567], ["O", 0.8282, 0.0371, 0.6077], ["O", 0.3826, 0.6803, 0.9689], ["Nb", 0.5785, 0.4101, 0.8114], ["P", 0.3868, 0.0951, 0.8469], ["P", 0.3545, 0.9544, 0.5753], ["O", 0.1943, 0.6715, 0.8291], ["Nb", 0.827, 0.2696, 0.7013], ["O", 0.3701, 0.0611, 0.5944], ["P", 0.8663, 0.5704, 0.7017], ["O", 0.2048, 0.542, 0.9314], ["O", 0.1462, 0.8414, 0.9678], ["O", 0.4423, 0.2136, 0.826], ["O", 0.4464, 0.3265, 0.677], ["O", 0.503, 0.3125, 0.7361], ["O", 0.1403, 0.0892, 0.5992], ["O", 0.7731, 0.2071, 0.6418]]}, "structure_after_r2scan": {"lattice_angstrom": [[9.228, 5.328, 0.0], [-9.228, 5.328, 0.0], [0.0, 0.0, 52.136]], "sites_fractional": [["Si", 0.996, 0.496, 0.5237], ["Si", 0.1739, 0.8391, 0.526], ["Si", 0.9999, 0.9995, 0.5246], ["Si", 0.1643, 0.3285, 0.5254], ["Si", 0.3247, 0.6583, 0.5268], ["Si", 0.3314, 0.1665, 0.5239], ["Si", 0.4907, 0.4908, 0.5278], ["Si", 0.6645, 0.8309, 0.526], ["Si", 0.4984, 0.0011, 0.5247], ["Si", 0.67, 0.3398, 0.5267], ["Si", 0.8369, 0.6641, 0.5262], ["Si", 0.8331, 0.1676, 0.5245], ["C", 0.1654, 0.6674, 0.5143], ["C", 0.3346, 0.001, 0.5125], ["C", 0.1641, 0.164, 0.5123], ["C", 0.3305, 0.4986, 0.5139], ["C", 0.4956, 0.8293, 0.5152], ["C", 0.5009, 0.3331, 0.5138], ["C", 0.6644, 0.6626, 0.516], ["C", 0.8307, 0.9979, 0.5132], ["C", 0.6662, 0.1684, 0.5144], ["C", 0.8328, 0.5, 0.5122], ["C", 0.003, 0.8336, 0.5145], ["C", 0.9996, 0.331, 0.5129], ["Si", 0.1666, 0.6671, 0.4776], ["Si", 0.3333, 0.0001, 0.4768], ["Si", 0.1659, 0.1662, 0.4769], ["Si", 0.333, 0.4999, 0.4777], ["Si", 0.4988, 0.8317, 0.4778], ["Si", 0.5008, 0.3338, 0.4776], ["Si", 0.6658, 0.6652, 0.4783], ["Si", 0.8329, 0.9996, 0.4771], ["Si", 0.6665, 0.1676, 0.4776], ["Si", 0.8326, 0.4998, 0.4769], ["Si", 0.001, 0.8333, 0.4776], ["Si", 0.0, 0.3326, 0.477], ["C", 0.1667, 0.5, 0.4654], ["C", 0.3333, 0.8333, 0.4654], ["C", 0.1667, 1.0, 0.4654], ["C", 0.3333, 0.3333, 0.4654], ["C", 0.5, 0.6667, 0.4654], ["C", 0.5, 0.1667, 0.4654], ["C", 0.6667, 0.5, 0.4654], ["C", 0.8333, 0.8333, 0.4654], ["C", 0.6667, 1.0, 0.4654], ["C", 0.8333, 0.3333, 0.4654], ["C", 0.0, 0.6667, 0.4654], ["C", 0.0, 0.1667, 0.4654], ["Si", 0.1667, 0.5, 0.429], ["Si", 0.3333, 0.8333, 0.429], ["Si", 0.1667, 1.0, 0.429], ["Si", 0.3333, 0.3333, 0.429], ["Si", 0.5, 0.6667, 0.429], ["Si", 0.5, 0.1667, 0.429], ["Si", 0.6667, 0.5, 0.429], ["Si", 0.8333, 0.8333, 0.429], ["Si", 0.6667, 1.0, 0.429], ["Si", 0.8333, 0.3333, 0.429], ["Si", 0.0, 0.6667, 0.429], ["Si", 0.0, 0.1667, 0.429], ["C", 0.1667, 0.6667, 0.4169], ["C", 0.3333, 0.0, 0.4169], ["C", 0.1667, 0.1667, 0.4169], ["C", 0.3333, 0.5, 0.4169], ["C", 0.5, 0.8333, 0.4169], ["C", 0.5, 0.3333, 0.4169], ["C", 0.6667, 0.6667, 0.4169], ["C", 0.8333, 0.0, 0.4169], ["C", 0.6667, 0.1667, 0.4169], ["C", 0.8333, 0.5, 0.4169], ["C", 0.0, 0.8333, 0.4169], ["C", 0.0, 0.3333, 0.4169], ["Si", 0.1667, 0.6667, 0.3807], ["Si", 0.3333, 0.0, 0.3807], ["Si", 0.1667, 0.1667, 0.3807], ["Si", 0.3333, 0.5, 0.3807], ["Si", 0.5, 0.8333, 0.3807], ["Si", 0.5, 0.3333, 0.3807], ["Si", 0.6667, 0.6667, 0.3807], ["Si", 0.8333, 0.0, 0.3807], ["Si", 0.6667, 0.1667, 0.3807], ["Si", 0.8333, 0.5, 0.3807], ["Si", 0.0, 0.8333, 0.3807], ["Si", 0.0, 0.3333, 0.3807], ["C", 1.0, 0.5, 0.3688], ["C", 0.1667, 0.8333, 0.3688], ["C", 0.0, 0.0, 0.3688], ["C", 0.1667, 0.3333, 0.3688], ["C", 0.3333, 0.6667, 0.3688], ["C", 0.3333, 0.1667, 0.3688], ["C", 0.5, 0.5, 0.3688], ["C", 0.6667, 0.8333, 0.3688], ["C", 0.5, 1.0, 0.3688], ["C", 0.6667, 0.3333, 0.3688], ["C", 0.8333, 0.6667, 0.3688], ["C", 0.8333, 0.1667, 0.3688], ["Si", 1.0, 0.5, 0.3325], ["Si", 0.1667, 0.8333, 0.3325], ["Si", 0.0, 0.0, 0.3325], ["Si", 0.1667, 0.3333, 0.3325], ["Si", 0.3333, 0.6667, 0.3325], ["Si", 0.3333, 0.1667, 0.3325], ["Si", 0.5, 0.5, 0.3325], ["Si", 0.6667, 0.8333, 0.3325], ["Si", 0.5, 1.0, 0.3325], ["Si", 0.6667, 0.3333, 0.3325], ["Si", 0.8333, 0.6667, 0.3325], ["Si", 0.8333, 0.1667, 0.3325], ["C", 0.1667, 0.6667, 0.3204], ["C", 0.3333, 0.0, 0.3204], ["C", 0.1667, 0.1667, 0.3204], ["C", 0.3333, 0.5, 0.3204], ["C", 0.5, 0.8333, 0.3204], ["C", 0.5, 0.3333, 0.3204], ["C", 0.6667, 0.6667, 0.3204], ["C", 0.8333, 0.0, 0.3204], ["C", 0.6667, 0.1667, 0.3204], ["C", 0.8333, 0.5, 0.3204], ["C", 0.0, 0.8333, 0.3204], ["C", 0.0, 0.3333, 0.3204], ["H", 0.1667, 0.6667, 0.2998], ["H", 0.3333, 0.0, 0.2998], ["H", 0.1667, 0.1667, 0.2998], ["H", 0.3333, 0.5, 0.2998], ["H", 0.5, 0.8333, 0.2998], ["H", 0.5, 0.3333, 0.2998], ["H", 0.6667, 0.6667, 0.2998], ["H", 0.8333, 0.0, 0.2998], ["H", 0.6667, 0.1667, 0.2998], ["H", 0.8333, 0.5, 0.2998], ["H", 0.0, 0.8333, 0.2998], ["H", 0.0, 0.3333, 0.2998], ["Si", 0.0014, 0.4971, 0.9991], ["Si", 0.1632, 0.8347, 0.9985], ["Si", 0.9988, 0.9981, 0.9996], ["Si", 0.1641, 0.3345, 0.9999], ["Si", 0.3405, 0.6704, 0.0001], ["Si", 0.3358, 0.168, 0.9998], ["Si", 0.5025, 0.5053, 0.0005], ["Si", 0.668, 0.8336, 0.0023], ["Si", 0.4983, 0.0003, 0.001], ["Si", 0.6663, 0.3369, 0.9996], ["Si", 0.8383, 0.6719, 0.9989], ["Si", 0.8299, 0.1642, 0.0017], ["C", 0.1692, 0.6671, 0.01], ["C", 0.3314, 0.9994, 0.0121], ["C", 0.1674, 0.1686, 0.0107], ["C", 0.3328, 0.5003, 0.0118], ["C", 0.5015, 0.836, 0.0129], ["C", 0.5004, 0.3376, 0.0119], ["C", 0.6695, 0.6673, 0.0127], ["C", 0.8337, 0.0003, 0.0126], ["C", 0.6655, 0.1687, 0.0123], ["C", 0.8365, 0.5019, 0.0106], ["C", 0.0009, 0.8349, 0.0128], ["C", 0.9982, 0.3318, 0.0124], ["Si", 0.1671, 0.6669, 0.0475], ["Si", 0.3323, 0.9995, 0.0481], ["Si", 0.1669, 0.1668, 0.0477], ["Si", 0.333, 0.4997, 0.0482], ["Si", 0.4998, 0.8339, 0.0487], ["Si", 0.5, 0.3344, 0.0481], ["Si", 0.6677, 0.6664, 0.0485], ["Si", 0.8335, 0.9995, 0.0486], ["Si", 0.6662, 0.1671, 0.0484], ["Si", 0.8341, 0.5005, 0.0476], ["Si", 0.0002, 0.8336, 0.0482], ["Si", 0.9996, 0.3331, 0.0484], ["C", 0.1667, 0.5, 0.0603], ["C", 0.3333, 0.8333, 0.0603], ["C", 0.1667, 1.0, 0.0603], ["C", 0.3333, 0.3333, 0.0603], ["C", 0.5, 0.6667, 0.0603], ["C", 0.5, 0.1667, 0.0603], ["C", 0.6667, 0.5, 0.0603], ["C", 0.8333, 0.8333, 0.0603], ["C", 0.6667, 1.0, 0.0603], ["C", 0.8333, 0.3333, 0.0603], ["C", 0.0, 0.6667, 0.0603], ["C", 0.0, 0.1667, 0.0603], ["Si", 0.1667, 0.5, 0.0966], ["Si", 0.3333, 0.8333, 0.0966], ["Si", 0.1667, 1.0, 0.0966], ["Si", 0.3333, 0.3333, 0.0966], ["Si", 0.5, 0.6667, 0.0966], ["Si", 0.5, 0.1667, 0.0966], ["Si", 0.6667, 0.5, 0.0966], ["Si", 0.8333, 0.8333, 0.0966], ["Si", 0.6667, 1.0, 0.0966], ["Si", 0.8333, 0.3333, 0.0966], ["Si", 0.0, 0.6667, 0.0966], ["Si", 0.0, 0.1667, 0.0966], ["C", 0.1667, 0.6667, 0.1087], ["C", 0.3333, 0.0, 0.1087], ["C", 0.1667, 0.1667, 0.1087], ["C", 0.3333, 0.5, 0.1087], ["C", 0.5, 0.8333, 0.1087], ["C", 0.5, 0.3333, 0.1087], ["C", 0.6667, 0.6667, 0.1087], ["C", 0.8333, 0.0, 0.1087], ["C", 0.6667, 0.1667, 0.1087], ["C", 0.8333, 0.5, 0.1087], ["C", 0.0, 0.8333, 0.1087], ["C", 0.0, 0.3333, 0.1087], ["Si", 0.1667, 0.6667, 0.1449], ["Si", 0.3333, 0.0, 0.1449], ["Si", 0.1667, 0.1667, 0.1449], ["Si", 0.3333, 0.5, 0.1449], ["Si", 0.5, 0.8333, 0.1449], ["Si", 0.5, 0.3333, 0.1449], ["Si", 0.6667, 0.6667, 0.1449], ["Si", 0.8333, 0.0, 0.1449], ["Si", 0.6667, 0.1667, 0.1449], ["Si", 0.8333, 0.5, 0.1449], ["Si", 0.0, 0.8333, 0.1449], ["Si", 0.0, 0.3333, 0.1449], ["C", 1.0, 0.5, 0.1569], ["C", 0.1667, 0.8333, 0.1569], ["C", 0.0, 0.0, 0.1569], ["C", 0.1667, 0.3333, 0.1569], ["C", 0.3333, 0.6667, 0.1569], ["C", 0.3333, 0.1667, 0.1569], ["C", 0.5, 0.5, 0.1569], ["C", 0.6667, 0.8333, 0.1569], ["C", 0.5, 1.0, 0.1569], ["C", 0.6667, 0.3333, 0.1569], ["C", 0.8333, 0.6667, 0.1569], ["C", 0.8333, 0.1667, 0.1569], ["Si", 1.0, 0.5, 0.1932], ["Si", 0.1667, 0.8333, 0.1932], ["Si", 0.0, 0.0, 0.1932], ["Si", 0.1667, 0.3333, 0.1932], ["Si", 0.3333, 0.6667, 0.1932], ["Si", 0.3333, 0.1667, 0.1932], ["Si", 0.5, 0.5, 0.1932], ["Si", 0.6667, 0.8333, 0.1932], ["Si", 0.5, 1.0, 0.1932], ["Si", 0.6667, 0.3333, 0.1932], ["Si", 0.8333, 0.6667, 0.1932], ["Si", 0.8333, 0.1667, 0.1932], ["C", 0.1667, 0.6667, 0.2053], ["C", 0.3333, 0.0, 0.2053], ["C", 0.1667, 0.1667, 0.2053], ["C", 0.3333, 0.5, 0.2053], ["C", 0.5, 0.8333, 0.2053], ["C", 0.5, 0.3333, 0.2053], ["C", 0.6667, 0.6667, 0.2053], ["C", 0.8333, 0.0, 0.2053], ["C", 0.6667, 0.1667, 0.2053], ["C", 0.8333, 0.5, 0.2053], ["C", 0.0, 0.8333, 0.2053], ["C", 0.0, 0.3333, 0.2053], ["H", 0.1667, 0.6667, 0.2258], ["H", 0.3333, 0.0, 0.2258], ["H", 0.1667, 0.1667, 0.2258], ["H", 0.3333, 0.5, 0.2258], ["H", 0.5, 0.8333, 0.2258], ["H", 0.5, 0.3333, 0.2258], ["H", 0.6667, 0.6667, 0.2258], ["H", 0.8333, 0.0, 0.2258], ["H", 0.6667, 0.1667, 0.2258], ["H", 0.8333, 0.5, 0.2258], ["H", 0.0, 0.8333, 0.2258], ["H", 0.0, 0.3333, 0.2258], ["O", 0.9875, 0.9868, 0.9689], ["O", 0.8909, 0.6042, 0.7282], ["O", 0.6959, 0.3699, 0.5578], ["O", 0.2141, 0.8656, 0.5579], ["P", 0.5202, 0.682, 0.9573], ["O", 0.4545, 0.4574, 0.5581], ["O", 0.0551, 0.1066, 0.6413], ["O", 0.7509, 0.7845, 0.8749], ["P", 0.8112, 0.1546, 0.941], ["P", 0.2562, 0.6576, 0.5868], ["P", 0.7103, 0.1614, 0.867], ["O", 0.3601, 0.1182, 0.8705], ["O", 0.5037, 0.4657, 0.8125], ["Nb", 0.6822, 0.4897, 0.7446], ["Nb", 0.4689, 0.3461, 0.6417], ["O", 0.8122, 0.259, 0.846], ["O", 0.8106, 0.8422, 0.6468], ["O", 0.3645, 0.4569, 0.6406], ["O", 0.9839, 0.693, 0.8567], ["O", 0.8448, 0.8118, 0.92], ["O", 0.8644, 0.4798, 0.6448], ["O", 0.6505, 0.8152, 0.9707], ["O", 0.6945, 0.1868, 0.9332], ["O", 0.8588, 0.6282, 0.6066], ["Nb", 0.4752, 0.2166, 0.705], ["O", 0.4948, 0.0032, 0.9693], ["O", 0.6915, 0.4223, 0.7786], ["O", 0.6132, 0.2809, 0.6369], ["O", 0.9813, 0.4785, 0.5544], ["O", 0.8217, 0.1496, 0.9704], ["O", 0.0548, 0.7747, 0.9142], ["O", 0.3598, 0.8242, 0.5907], ["Nb", 0.2255, 0.9803, 0.8995], ["O", 0.1897, 0.3426, 0.6042], ["O", 0.151, 0.3462, 0.9681], ["O", 0.0732, 0.8848, 0.632], ["O", 0.8319, 0.1594, 0.5565], ["O", 0.1474, 0.0252, 0.9288], ["O", 0.6878, 0.4567, 0.7024], ["Nb", 0.8496, 0.6651, 0.642], ["O", 0.2985, 0.1399, 0.6392], ["Nb", 0.8591, 0.0313, 0.6463], ["Nb", 0.3024, 0.2892, 0.5793], ["O", 0.5102, 0.8161, 0.8896], ["O", 0.3191, 0.1629, 0.5547], ["O", 0.9639, 0.2853, 0.9334], ["O", 0.318, 0.0556, 0.7074], ["O", 0.6298, 0.6143, 0.7478], ["O", 0.4174, 0.1118, 0.919], ["O", 0.2978, 0.6345, 0.559], ["O", 0.8516, 0.6891, 0.9681], ["O", 0.8555, 0.2103, 0.7288], ["O", 0.0075, 0.4742, 0.9673], ["Nb", 0.1938, 0.7169, 0.859], ["O", 0.3591, 0.1684, 0.9689], ["O", 0.8497, 0.0781, 0.6801], ["O", 0.1027, 0.613, 0.5924], ["Nb", 0.9967, 0.8474, 0.9447], ["O", 0.2972, 0.9198, 0.8383], ["Nb", 0.8648, 0.5081, 0.5785], ["P", 0.7755, 0.3297, 0.6327], ["O", 0.8075, 0.3487, 0.6033], ["O", 0.6246, 0.1659, 0.6971], ["O", 0.985, 0.9953, 0.5565], ["O", 0.5451, 0.701, 0.9295], ["O", 0.1277, 0.4604, 0.6411], ["O", 0.6508, 0.3312, 0.9687], ["P", 0.2391, 0.4565, 0.6256], ["O", 0.048, 0.5125, 0.8702], ["O", 0.5093, 0.5392, 0.9685], ["O", 0.7872, 0.0168, 0.9292], ["O", 0.4457, 0.3483, 0.6037], ["O", 0.7105, 0.2764, 0.885], ["P", 0.1498, 0.0455, 0.6267], ["O", 0.805, 0.5476, 0.8914], ["O", 0.2773, 0.8403, 0.8885], ["O", 0.9029, 0.6642, 0.6795], ["Nb", 0.5083, 0.159, 0.9494], ["O", 0.6753, 0.849, 0.5581], ["P", 0.0898, 0.4193, 0.9491], ["O", 0.6565, 0.5468, 0.6444], ["Nb", 0.6798, 0.8686, 0.8993], ["O", 0.487, 0.0027, 0.5564], ["O", 0.7557, 0.0619, 0.8798], ["O", 0.7506, 0.4734, 0.8357], ["Nb", 0.8359, 0.0081, 0.5734], ["O", 0.07, 0.9504, 0.8787], ["Nb", 0.9045, 0.7547, 0.8864], ["O", 0.9128, 0.4421, 0.6944], ["O", 0.163, 0.3114, 0.5561], ["O", 0.5507, 0.0567, 0.8565], ["Nb", 0.8576, 0.4619, 0.8645], ["O", 0.3264, 0.6032, 0.6068], ["O", 0.8585, 0.6564, 0.5571], ["O", 0.8138, 0.0187, 0.6076], ["O", 0.3814, 0.6795, 0.9686], ["Nb", 0.601, 0.3803, 0.8116], ["P", 0.4111, 0.0677, 0.8475], ["P", 0.3556, 0.9514, 0.5754], ["O", 0.2877, 0.6615, 0.8406], ["Nb", 0.8211, 0.2272, 0.6977], ["O", 0.3752, 0.0577, 0.5945], ["P", 0.8545, 0.5461, 0.7005], ["O", 0.1924, 0.5225, 0.9311], ["O", 0.1461, 0.8351, 0.9678], ["O", 0.4697, 0.1808, 0.8258], ["O", 0.4417, 0.3153, 0.6764], ["O", 0.5034, 0.308, 0.737], ["O", 0.152, 0.0907, 0.5987], ["O", 0.8062, 0.2155, 0.6438]]}, "definitions": "The barrier for holes is the channel's valence edge less the insulator's, and that for electrons is the insulator's conduction edge less the channel's. By our own rule, the glass's valence edge passes over one filled level for every 20 anions, which in oxides usually puts it 0.2 to 0.7 eV under the highest, and with nitrogen can put it further. Its conduction edge passes over up to as many empty levels that are spread over fewer than ten atoms.", "run_times": ["r²SCAN and HSE06 on the channel's crystal (8 atoms): 8 s on 16 vCPUs (Intel Xeon).", "melt, quench and vibrations of the glass with PET-MAD, 6 runs (105 atoms): 1,366 to 2,475 s each on 4 vCPUs (AMD EPYC).", "r²SCAN relaxation of the glass in the DFT code, 6 runs (105 atoms): 176 to 1,262 s each on 16 vCPUs (AMD EPYC, Intel Xeon).", "levels of the glass in the DFT code, once with HSE06 and twice with dielectric-dependent PBE0, 6 runs (105 atoms): 277 to 709 s each on 16 vCPUs (AMD EPYC, Intel Xeon).", "melt and quench of the insulator on the channel with PET-MAD, 10 runs (278 atoms): 861 to 1,736 s each on 16 vCPUs (AMD EPYC, Intel Xeon).", "r²SCAN relaxation of the stack in the DFT code, 10 runs (374 atoms): 336 to 1,596 s each on 16 vCPUs (AMD EPYC, Intel Xeon)."]}